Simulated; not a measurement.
{"formula": "GaNb4Se4S4", "space_group": "F-43m", "property": "electric field gradients and quadrupole couplings", "method": {"name": "r²SCAN", "program": "dft", "known_error": "In our tests on 74 crystals, none a known magnet or with a U, 83 quadrupole couplings lay typically 10% from the measured ones, but small ones can be far off, and in four salts with nearly degenerate d orbitals Fe's Mössbauer splittings were mostly 1.6 to 3 times too large."}, "notes": ["The gradients are for atoms at rest. Vzz is the tensor's principal value of largest size. A coupling is the size of eQVzz/h, for the isotope's tabulated quadrupole moment Q (Stone, IAEA, INDC(NDS)-0833, 2021).", "The gradients are those of the magnetic state, whose order, uneven filling of the orbitals or slight distortion can give a site a gradient or an asymmetry that the structure's symmetry forbids. Where it makes a site's atoms differ, the largest is given. An NQR line leaves out the hyperfine field of that order, which would split it."], "caution": "Some of these results are doubtful; see the notes after them.", "structure": {"cell": {"a": 10.371}, "sites": [["Ga", "4a", 0, 0, 0], ["Nb", "16e", 0.3985, 0.3985, 0.3985], ["Se", "16e", 0.1339, 0.1339, 0.1339], ["S", "16e", 0.6282, 0.6282, 0.6282]], "relaxed_in": "r²SCAN", "starting_structure": "a calculated one from the Open Quantum Materials Database"}, "values": {"sites": {"Ga": {"Vzz_1e21_V_per_m2": 0.0}, "Nb": {"Vzz_1e21_V_per_m2": 2.51, "asymmetry": 0.0, "Vzz_axis": "along ⟨111⟩", "isotope": "93Nb", "quadrupole_coupling_size_MHz": 19.5, "highest_NQR_line_MHz": 3.24}, "Se": {"Vzz_1e21_V_per_m2": 16.8, "asymmetry": 0.0}, "S": {"Vzz_1e21_V_per_m2": -1.05, "asymmetry": 0.0, "isotope": "33S", "quadrupole_coupling_size_MHz": 1.76, "highest_NQR_line_MHz": 0.882}}}, "ground_state": {"method": "r²SCAN", "program": "dft", "energy_above_hull_meV_per_atom": 18, "magnetic_order": "ferromagnetic", "kind_of_order_is_decided_in_this_method": false}, "notes_on_the_results": {"notes": ["Among the atoms of Nb, Vzz lies along 4 different directions.", "By Löwdin's projections, Nb's d orbitals hold 4.05 electrons, and dxy + dx²−y² − (dxz + dyz)/2 − dz² is +0.12, with z along the axis of Vzz. These counts move charge from anions to cations, so they compare only between sites with like neighbours, and to about 0.03 electron. A positive imbalance makes Vzz more positive, but uneven p orbitals, which aren't counted, often outweigh it.", "At Se and S, a coarser mesh of k-points may change the gradient by up to a quarter, or by 0.04 × 10²¹ V/m² where it is small.", "The remaining notes are on the crystal's structure and ground state.", "The magnetic order is undecided, since the lowest states are too close to rank with confidence. DFT often gives a metal weak moments that the real one lacks, so this one's may not be real.", "The ground state's Fermi level lies about 0.3 eV above a gap of about 0.3 eV, with 1 electron between them for every 13 atoms."]}, "run_times": {"this_property": ["r²SCAN single point with electric field gradients (13 atoms, 9×9×9 k-mesh, spin-polarised): 34 s on 16 vCPUs (AMD EPYC).", "r²SCAN single point with electric field gradients (13 atoms, 7×7×7 k-mesh, spin-polarised): 58 s on 4 vCPUs (AMD EPYC).", "r²SCAN single point (13 atoms, 7×7×7 k-mesh, spin-polarised): 80 s on 4 vCPUs (AMD EPYC).", "Together these used 18 vCPU-minutes."]}}